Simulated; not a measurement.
{"formula": "Ag3RuCl2F6", "space_group": "C2/m", "property": "refractive index and optical absorption", "method": {"name": "r²SCAN by independent particles, moved to HSE06's gap, without excitons, local fields, phonons or spin–orbit coupling", "program": "dft", "known_error": "We have no test on magnets, and in our tests on 54 other crystals with direct gaps over 1.2 eV, it missed the refractive index measured below the gap by 3% on average."}, "notes": ["The onsets share the error of HSE06's gap. In our one test on a magnet of a 4d or 5d metal HSE06's gap was about 2 eV wider than the measured one, and in 44 magnetic insulators of 3d metals it missed by 0.7 eV on average.", "The remaining notes are on the crystal's structure and ground state.", "r²SCAN can choose the wrong magnetic order, or give one to a crystal that really has none."], "caution": "Some of these results are doubtful; see the notes after them.", "values": {"refractive_index_at_long_wavelengths": 2.41, "electronic_permittivity": 5.82, "refractive_index_at_589_nm": 1.67, "refractive_index_at_589_nm_by_polarisation": {"at 8° from a": 1.22, "along b": 1.75, "nearly perpendicular to the ab plane": 1.95}, "birefringence_at_long_wavelengths": 0.622, "birefringence_at_589_nm": 0.729, "abbe_number": null, "onset_of_direct_absorption_at_1_per_μm_eV": 1.13, "onset_above_band_gap_eV": 0.15, "onset_of_direct_absorption_at_10_per_μm_eV": 1.18, "direct_absorption_at_589_nm_per_μm": 0.07, "efficiency_of_an_ideal_solar_cell_0.5_μm_thick_by_direct_absorption_percent": 23.8}, "structure": {"cell": {"a": 13.196, "b": 6.807, "c": 4.591, "beta": 90.65}, "sites": [["Ag", "2a", 0, 0, 0], ["Ag", "4f", 0.25, 0.25, 0.5], ["Ru", "2d", 0, 0.5, 0.5], ["Cl", "4i", 0.1834, 0, 0.1598], ["F", "4i", 0.3836, 0, 0.7328], ["F", "8j", 0.0626, 0.3013, 0.7239]], "relaxed_in": "r²SCAN", "starting_structure": "a calculated one from the Alexandria database"}, "ground_state": {"method": "r²SCAN", "program": "dft", "energy_above_hull_meV_per_atom": 0, "magnetic_order": "antiferromagnetic"}, "notes_on_the_results": {"notes": ["Every transition is moved up by 0.58 eV, which makes the least direct gap 1.10 eV, as in HSE06. The band gap in HSE06 is 0.97 eV, and without phonons nothing is absorbed between the two.", "The transition across r²SCAN's least direct gap is weak: its Kane energy 2|p|²/m is 0.01 eV, as a mean over polarisations. No transition at that point up to 3.0 eV higher has a mean Kane energy of 1 eV. But absorption is strong just above that gap, so the transition across the least direct gap doesn't describe the edge.", "The polarisations' onsets lie close together: their spread, from where one reaches 1 per μm to where all do, is 0.05 eV.", "Up to 8 eV, the mean ε₂, smoothed by 0.1 eV, has 6 peaks, of which the lowest in energy and the most prominent are 11 at 1.3 eV, 1.4 at 2.4 eV, 2.6 at 5.0 eV and 2.3 at 5.6 eV.", "Light of 589 nm lies above the direct gap, so the index there is the real part of a complex one, which we haven't tested and which can change fast with the wavelength. The mean index rises by 0.6771 from 656 to 486 nm, for an Abbe number of 1.0, which doesn't count, since the crystal absorbs at or near those wavelengths.", "Sunlight (AM1.5G) offers 49.7 mA/cm² above the band gap of 0.97 eV, of which a film 500 nm thick on a mirror, with no reflection at its front, absorbs 38.1 by direct transitions. With only the radiative loss of a perfect absorber with that gap, a film's efficiency would be 23.8%. That is as uncertain as the absorption near the edge.", "The shift exceeds the gap that it corrects, so the strength of the absorption near the edge is uncertain. Where that absorption is strong, the index is uncertain too, even at long wavelengths. In a magnet one shift for all transitions is crude, and those within an ion's own shell, which colour many such crystals, are missing.", "The remaining notes are on the crystal's structure and ground state.", "Without a U, the gap in r²SCAN of a compound with moments on an open d shell can be several times too narrow.", "The ground state leaves out spin–orbit coupling, which is strong on Ru, and can change or remove the moments, and with them the order and any gap."]}, "run_times": {"this_property": ["HSE06 single point with band energies (24 atoms, 3×3×3 k-mesh, bands at 7 k-points, spin-polarised): 2.6 min on 16 vCPUs (Intel Xeon).", "PBEsol+U single point (24 atoms, 12 k-points, spin-polarised): 25 s on 4 vCPUs (Intel Xeon).", "HSE06 single point (24 atoms, 3×3×3 k-mesh, spin-polarised): 69 s on 16 vCPUs (Intel Xeon).", "r²SCAN single point with independent-particle optics (24 atoms, 96 k-points, 48-point k-mesh for the optics, 222 bands, k·p interpolation between the k-points, spin-polarised): 2.1 min on 16 vCPUs (Intel Xeon).", "r²SCAN single point with independent-particle optics (24 atoms, 96 k-points, 1 k-point for the optics, 43 empty bands, spin-polarised): 55 s on 16 vCPUs (Intel Xeon).", "Together these used 1.8 vCPU-hours."]}}